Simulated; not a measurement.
{"formula": "SrIn2Bi2", "space_group": "Cmcm", "property": "plasma frequency and Fermi velocity", "method": {"name": "r²SCAN+rVV10", "program": "The DFT code and BoltzTraP2 26.3.1", "known_error": "In our tests on 28 metals, its plasma frequencies missed the measured ones by 13% in the median and were mostly too high, most of all in the magnets Fe and FeSn, at 1.7 and 2.6 times the measured."}, "notes": ["BoltzTraP2 interpolated the bands from 15867 irreducible k-points. The sums over the Fermi surface are at 300 K, without spin–orbit coupling. The plasma frequency is Drude's, unscreened. All electrons are taken to have one mean free path λ, which isn't calculated. Correlations that make electrons heavier are left out."], "caution": "The crystal's structure or ground state is in some doubt; see the notes after the results.", "values": {"plasma_frequency_eV": 4.66, "rms_fermi_velocity_1e5_m_per_s": 8.06, "resistivity_times_mean_free_path_1e-16_ohm_m2": 20.8, "lowest_plasma_frequency_eV": 1.54, "highest_plasma_frequency_eV": 5.69, "resistivity_times_mean_free_path_along_best_axis_1e-16_ohm_m2": 13.9, "resistivity_times_mean_free_path_along_worst_axis_1e-16_ohm_m2": 126}, "structure": {"cell": {"a": 4.655, "b": 28.782, "c": 4.616}, "sites": [["Sr", "4c", 0, 0.1564, 0.25], ["In", "4c", 0, 0.5442, 0.25], ["In", "4c", 0, 0.9595, 0.25], ["Bi", "4c", 0, 0.3785, 0.25], ["Bi", "4c", 0, 0.7488, 0.25]], "relaxed_in": "r²SCAN+rVV10", "starting_structure": "a calculated one from the Alexandria database"}, "ground_state": {"method": "r²SCAN+rVV10", "program": "dft", "energy_above_hull_meV_per_atom": 89, "magnetic_order": "none"}, "notes_on_the_results": {"notes": ["The plasma frequency is 5.69 eV along a, 5.52 along c and 1.54 along b, with a root mean square of 4.66. On their own k-mesh, these sums have 0.40 states per eV and atom at the Fermi level.", "The resistivity times λ is 13.9 × 10⁻¹⁶ Ω m² along a, 15.6 along c and 126 along b, with a harmonic mean of 20.8.", "The remaining notes are on the crystal's structure and ground state.", "The crystal lies 89 meV per atom above another structure of this formula, one built by analogy with a form of SrIn₂As₂, in space group P6_3/mmc."]}, "run_times": {"this_property": ["r²SCAN+rVV10 single point with band energies, 21 runs (10 atoms, 144 k-points): from 10 s (bands at 60 k-points) to 90 s (bands at 1,919 k-points) on 16 vCPUs, summing to 18 min.", "BoltzTraP2, band interpolation and Boltzmann transport, 5 runs (10 atoms, 6 bands): from 3 s (60 irreducible k-points) to 25 s (2,193 irreducible k-points) on 4 vCPUs (AMD EPYC), summing to 45 s.", "BoltzTraP2, band interpolation and Boltzmann transport, 2 runs (10 atoms, 6 bands): 2.6 min (5,757 irreducible k-points) and 15 min (15,867 irreducible k-points) on 32 vCPUs.", "Together these used 14 vCPU-hours."]}}